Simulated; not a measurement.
{"formula": "Cs2NaCl3", "space_group": "Cmcm", "property": "orbital make-up of the electronic states", "method": {"name": "r²SCAN+rVV10, with Löwdin's projections of the states", "program": "our DFT code", "known_error": "In our tests on 61 crystals, our DFT code and VASP agreed within 0.05 eV on a centre and 1 point on a share nine times in ten, but another choice of orbitals often changes a share by 10 to 60% of itself, and typically moves a centre by 0.1 eV, or by 0.3 for an early metal's d and 0.7 for a metal's p."}, "notes": ["Our DFT code projects the states on free atoms' orbitals, made orthogonal by Löwdin's method, and our own script averages over energy, so counts and shares are approximate.", "A shell's centre is the mean energy of the middle 80% of its filled states, over all its element's atoms, and its marks are the means around their 10% and 90% points. Its count includes its share of the bonds, so a formally empty shell has one too.", "Energies are from the valence-band top, and states are counted down to −17 eV. A shell may have gaps between its marks, so its centre is a mean and needn't be a level. Weight in a distant band can pull a mark far out, and the centre too.", "The shares of the highest filled and the lowest empty state are means over any states that are degenerate with them. Those within 0.3 eV can differ, since a flatter band nearby can outweigh that state.", "The empty d shell of Cs isn't projected on, so the other atoms' shares take in part of that weight.", "These states are calculated without spin–orbit coupling, which would split Cs 5p.", "The remaining notes are on the crystal's structure and ground state.", "The gap of a halide in r²SCAN+rVV10 is typically 25 to 35% too narrow, by our tests."], "caution": "Some of these results are doubtful; see the notes after them.", "values": {"filled_shells": {"Cs 5p": {"electrons_per_atom": 6.0, "centre_eV": -6.08, "lower_mark_eV": -6.4, "upper_mark_eV": -5.8}, "Cl 3p": {"electrons_per_atom": 5.8, "centre_eV": -0.58, "lower_mark_eV": -1.1, "upper_mark_eV": -0.2}}, "shares_within_0.3_eV_of_the_valence_band_top_percent": {"Cl 3p": 98, "the rest": 2}, "shares_within_0.3_eV_of_the_conduction_band_bottom_percent": {"Cl 3p": 2, "the rest": 98}, "shares_of_the_highest_filled_state_percent": {"Cl 3p": 98, "the rest": 2}, "shares_of_the_lowest_empty_state_percent": {"Cl 3p": 1, "the rest": 99}}, "structure": {"cell": {"a": 4.316, "b": 23.849, "c": 7.836}, "sites": [["Cs", "4c", 0, 0.0045, 0.25], ["Cs", "4c", 0, 0.8301, 0.25], ["Na", "4c", 0, 0.6546, 0.25], ["Cl", "4c", 0, 0.2176, 0.25], ["Cl", "8f", 0, 0.4164, 0.0086]], "relaxed_in": "r²SCAN+rVV10", "starting_structure": "a calculated one from the Alexandria database"}, "ground_state": {"method": "r²SCAN+rVV10", "program": "our DFT code", "energy_above_hull_meV_per_atom": 50, "magnetic_order": "none"}, "notes_on_the_results": {"notes": ["The highest energy at which Cs 5p holds most of the states is −5.53 eV, and the next band begins 4.10 eV above that.", "The rest of the states lies in shells that aren't named, such as most elements' outer s, or in no orbital, as between the atoms. At the conduction-band bottom it is so large that the named shells are a poor description. Most metals' empty p shells aren't projected on, so their neighbours' counts and shares take in part of that weight."]}, "run_times": {"this_property": ["Our DFT code, r²SCAN+rVV10 single point with density of states (12 atoms, 144 k-points, 1,183-point k-mesh for the density of states): 45 s on 16 vCPUs (Intel Xeon)."]}}